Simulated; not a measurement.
{"formula": "C6H11NO3S", "space_group": "C2", "property": "relaxed structure and formation energy", "method": {"name": "r²SCAN+rVV10", "program": "dft", "known_error": "On molecular and organic crystals with hydrogen in our tests, none with a Hubbard U, it put 14 formation energies 0.1 eV per atom below their measured enthalpies, and made volumes 5% too small, on average. Its competing phases and elements may have used any of our builds. Put on one zero, their energies agreed within 0.13 meV per atom in nine of ten, but about one magnetic run in fifty ended in another state."}, "notes": ["The hull is built from a list of measured and predicted phases of these elements, in the same method. Most of those were relaxed by a learned potential and then loosely by DFT, which in a few left the potential's cell as it was.", "The formation energy leaves out zero-point energy, which matters with so much hydrogen, and in our tests those of compounds rich in N–H bonds lay 0.06 to 0.19 eV per atom below their measured enthalpies.", "The cohesive energy is relative to free atoms, and not to free molecules.", "An organic compound can lie far above the hull and still keep, since its bonds change only over high barriers.", "The groups are judged by their atoms' distances, and leave out bonds to metals.", "A label such as C1 counts that element's sites, in the structure's order.", "The formation energy is relative to graphite, H₂ molecules, O₂ molecules, N₂ molecules and orthorhombic S₈.", "Our list of phases has no other structure of this formula, so none was compared.", "In a crystal of molecules, the gap in r²SCAN+rVV10 was typically 35 to 45% narrower than by G₀W₀ in our tests."], "values": {"formation_energy_eV_per_atom": -0.388, "energy_above_hull_meV_per_atom": 159, "cohesive_energy_eV_per_atom": 4.41, "band_gap_eV": 4.6, "gap_is_direct": false, "least_direct_gap_eV": 4.61, "density_g_per_cm3": 1.45, "volume_Å3_per_atom": 9.23, "magnetic_order": "none", "covalent_groups_of_non_metals_per_formula_unit": {"C6H11NO3S": 1}, "dimensions_of_bonding": 0, "is_polar": true, "nearest_neighbours_Å": {"H–O": 0.99, "H–N": 1.03, "C–H": 1.09, "C–O": 1.23, "C–S": 1.81}, "neighbours": {"C1": "2 O at 1.23 and 1.35 Å and 1 N at 1.34 Å", "C2": "2 H at 1.09 and 1.10 Å (109° apart), 1 O at 1.42 Å and 1 C at 1.52 Å (O–C–C 112°)", "C3": "2 H at 1.09 and 1.10 Å (108° apart), 1 C at 1.51 Å and 1 S at 1.81 Å (C–C–S 116°)", "C4": "3 H at 1.09 Å and 1 S at 1.81 Å", "C5": "1 H at 1.10 Å, 1 N at 1.45 Å and 2 C at 1.52 and 1.55 Å", "C6": "1 H at 1.09 Å, 1 O at 1.45 Å and 2 C at 1.51 and 1.55 Å", "H1, H2, H3, H4, H5, H6, H7, H9 and H11": "1 C at 1.09 to 1.10 Å", "H8": "1 N at 1.03 Å, facing 1 O at 1.81 Å (N–H···O 170°)", "H10": "1 O at 0.99 Å, facing 1 O at 1.67 Å (O–H···O 178°)", "O1": "1 C at 1.23 Å", "O2": "2 C at 1.35 and 1.45 Å (109° apart)", "O3": "1 H at 0.99 Å and 1 C at 1.42 Å", "N": "1 H at 1.03 Å and 2 C at 1.34 and 1.45 Å (C–N–C 112°)", "S": "2 C at 1.81 Å (100° apart)"}, "lowest_mixture_of_other_formulas": [{"formula": "H2O", "space_group": "R-3", "share_of_atoms": 0.409, "formation_energy_eV_per_atom": -1.067, "structure_is_from": "the Materials Project"}, {"formula": "C", "share_of_atoms": 0.261}, {"formula": "(NH4)2S", "space_group": "Fm-3m", "share_of_atoms": 0.188, "formation_energy_eV_per_atom": -0.377, "structure_is_from": "OQMD"}, {"formula": "(NH4)2S5", "space_group": "P2_1/c", "share_of_atoms": 0.085, "formation_energy_eV_per_atom": -0.3, "structure_is_from": "the Materials Project"}, {"formula": "CH4", "space_group": "I-43m", "share_of_atoms": 0.057, "formation_energy_eV_per_atom": -0.258, "structure_is_from": "the Materials Project"}], "energy_above_that_mixture_meV_per_atom": 159}, "measured": ["Measured at 98 K: a = 9.782 Å, b = 7.962 Å, c = 11.547 Å and β = 109.84° (Gainsford and Clinch, Acta Crystallographica E, 2012; COD 2235509). The relaxed volume is 4.0% smaller. In the measured cell, the relaxed fractional coordinates put every atom but H within 0.08 Å of its measured place, and every H within 0.29 Å. A measured place of H is often rough, above all where it was found with X-rays, which hardly see H and put it too near the atom that it is bonded to.", "Measured: volume 9.61 Å³/atom (98 K, diffraction)."], "structure": {"cell": {"a": 9.599, "b": 7.994, "c": 11.291, "beta": 110.42}, "sites": [["C", "4c", 0.0841, 0, 0.1608], ["C", "4c", 0.1154, 0.4439, 0.9201], ["C", "4c", 0.1575, 0.2653, 0.6313], ["C", "4c", 0.1681, 0.918, 0.6429], ["C", "4c", 0.1659, 0.4648, 0.8073], ["C", "4c", 0.2315, 0.3042, 0.7702], ["H", "4c", 0.0161, 0.3658, 0.8924], ["H", "4c", 0.0476, 0.9229, 0.6177], ["H", "4c", 0.0396, 0.2411, 0.6133], ["H", "4c", 0.0709, 0.5115, 0.7278], ["H", "4c", 0.087, 0.5678, 0.9469], ["H", "4c", 0.1661, 0.3738, 0.5751], ["H", "4c", 0.1991, 0.803, 0.6063], ["H", "4c", 0.2038, 0.1862, 0.1149], ["H", "4c", 0.2215, 0.9195, 0.7452], ["H", "4c", 0.1897, 0.9383, 0.9392], ["H", "4c", 0.2246, 0.199, 0.829], ["O", "4c", 0.0416, 0.0592, 0.8721], ["O", "4c", 0.1117, 0.8402, 0.2004], ["O", "4c", 0.2239, 0.3641, 0.0234], ["N", "4c", 0.2089, 0.0781, 0.1651], ["S", "4c", 0.2322, 0.0899, 0.5715]], "relaxed_in": "r²SCAN+rVV10", "before_relaxation": {"source": "a measured one from the Crystallography Open Database", "space_group": "C2", "cell": {"a": 9.782, "b": 7.962, "c": 11.547, "beta": 109.84}, "sites": [["C", "4c", 0.0862, 0, 0.1592], ["C", "4c", 0.1165, 0.4499, 0.9196], ["C", "4c", 0.1601, 0.2745, 0.6344], ["C", "4c", 0.1659, 0.9261, 0.642], ["C", "4c", 0.1676, 0.4712, 0.8098], ["C", "4c", 0.2288, 0.3091, 0.7712], ["H", "4c", 0.0319, 0.3766, 0.8952], ["H", "4c", 0.052, 0.9256, 0.618], ["H", "4c", 0.0627, 0.2586, 0.6172], ["H", "4c", 0.089, 0.5134, 0.7414], ["H", "4c", 0.0946, 0.5537, 0.9411], ["H", "4c", 0.1732, 0.3676, 0.5903], ["H", "4c", 0.193, 0.8196, 0.6116], ["H", "4c", 0.2008, 0.1713, 0.124], ["H", "4c", 0.213, 0.9286, 0.73], ["H", "4c", 0.2173, 0.9286, 0.9527], ["H", "4c", 0.2184, 0.2126, 0.816], ["O", "4c", 0.0377, 0.0558, 0.8724], ["O", "4c", 0.1165, 0.84, 0.1982], ["O", "4c", 0.2217, 0.3692, 0.0205], ["N", "4c", 0.2071, 0.0817, 0.1621], ["S", "4c", 0.2343, 0.0993, 0.5762]]}}, "notes_on_the_results": {"notes": ["DFT reaches this structure both by itself and after a learned potential has taken the relaxation's first steps. No distortion of lower symmetry was looked for, except any that an order of spins or orbitals brings, so the crystal may be unstable against one.", "The strongest bonds, judged by their lengths, form separate C₆H₁₁O₃NS groups, and the shortest contact between those is H–O at 1.67 Å. Between atoms other than H it is O–O at 2.65 Å.", "The relaxed crystal is itself among the listed phases, and the Materials Project or the COD lists a sample in its space group.", "No moments survive from a start with parallel spins.", "The band gap is indirect, from the zone-boundary point k = (1, 0, 0) to the zone-boundary point k = (1, 0, −0.5). At their nearest, the two edges' k-points lie 0.30 Å⁻¹ apart. The least direct gap lies at the zone-boundary point k = (1, 0, 0). Here k is in the reciprocal axes of the conventional cell."]}, "run_times": {"relaxation_and_ground_state": ["The learned potential PET-MAD, first guess at the structure, which DFT may not use (44 atoms): 20 s on 4 vCPUs (Intel Xeon).", "r²SCAN+rVV10 single point, 2 runs (44 atoms, spin-polarised): 8 s (24 k-points) and 13 s (30 k-points) on 16 vCPUs (AMD EPYC).", "r²SCAN+rVV10 relaxation, 4 runs (44 atoms): from 17 s (16 k-points, 10 steps) to 37 s (30 k-points, 13 steps) on 16 vCPUs (AMD EPYC), summing to 1.8 min.", "r²SCAN+rVV10 single point with band energies, 3 runs (44 atoms, 30 k-points): from 15 s (bands at 41 k-points) to 23 s (bands at 79 k-points) on 16 vCPUs (AMD EPYC), summing to 53 s.", "Together these used 49 vCPU-minutes."]}}